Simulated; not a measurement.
{"formula": "LaGa3Ge", "space_group": "Cmcm", "property": "Bader charges", "method": {"name": "r²SCAN, with Bader's analysis of the density", "program": "our DFT code", "known_error": "In our tests on over 100 crystals, our DFT code's and VASP's mean charges of an element differed by 0.01 e in the median, and by about 0.3 e at most, in perchlorates, where our DFT code's match a calculation with all the electrons."}, "notes": ["Sites are numbered by element in the order of the structure's list, and are given only where an element's atoms differ by 0.05 e or more.", "A Bader charge is not an oxidation state: in a salt it's usually smaller, and in an alloy it also counts how the atoms share the space.", "Our own script averages the atoms' charges, and gives any maximum of the density on a bond between two like atoms of a non-metal or metalloid to those atoms.", "Electrons between the atoms, as in an electride, count as an atom's unless the density has a maximum there."], "values": {"mean_charges_e": {"La": 1.45, "Ga": -0.19, "Ge": -0.89}, "charges_of_unlike_sites_e": {"Ga1": -0.34, "Ga2": -0.11}, "mean_basin_volumes_Å3": {"La": 23.6, "Ga": 19.2, "Ge": 23.7}}, "structure": {"cell": {"a": 6.023, "b": 11.247, "c": 6.2}, "sites": [["La", "4c", 0, 0.2449, 0.25], ["Ga", "4c", 0, 0.6096, 0.25], ["Ga", "8e", 0.2236, 0, 0], ["Ge", "4c", 0, 0.8341, 0.25]], "relaxed_in": "r²SCAN", "starting_structure": "a calculated one from the Alexandria database"}, "ground_state": {"method": "r²SCAN", "program": "our DFT code", "energy_above_hull_meV_per_atom": 97, "magnetic_order": "none"}, "run_times": {"this_property": ["Our DFT code, r²SCAN single point with Bader charges (10 atoms, 448 k-points): 42 s on 4 vCPUs (AMD EPYC)."]}}